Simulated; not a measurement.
{"step": "Mo(OH)* → Mo* + OH*", "face": "Mo(111)", "about": "Part of a network of reactions for the thermal atomic layer deposition of Mo on itself. The slab was cut from the crystal at rev-vdW-DF2's lattice (a = 3.149 Å), and is 9.7 Å thick, with its lowest 50% of atoms held. In rev-vdW-DF2 its surface energy is 8% above that of the lowest face that was tried, (110). In rev-vdW-DF2's tests of this slab with Cl, CO and an adatom, a finer k-mesh than the energies' moved an energy of adsorption by up to 0.03 eV (1.5%), a wider cell (where the site was the same) by 0.010 eV (0.6%), and more held layers by 0.06 eV (3.7%), where the percentages are of those energies' mean size.", "method": "Plane-wave PAW DFT in our DFT code. rev-vdW-DF2 made the structures and vibrations, from starts that learned potentials proposed, and r²SCAN+rVV10, optB88-vdW and RPBE are single points on those structures. optB88-vdW is close kin to rev-vdW-DF2, so their agreement shows little, and RPBE has no dispersion, so it binds large fragments too weakly. A star marks what is adsorbed. Each fragment is alone in its cell on a clean face, where a film that grows is crowded and rough. Energies are electronic, with no zero-point energy unless they say so. The slab is Mo84, with its lowest 42 atoms held, in a cell of 1.20 nm² by 27.5 Å, with a dipole correction. Its k-mesh is 2×2 shifted for structures and 3×3 shifted for energies, which are extrapolated from a Gaussian smearing of 0.2 eV. Each energy had a search for lower electronic states. rev-vdW-DF2's also tested for a magnet, and the other methods have spin only where it found one. Wavenumbers are with the slab held still, so by the reduced mass the stretch of a bond to one of its atoms is too low, by up to about half where that atom is much the lighter. Reactants and products are each at their lowest found, and apart, from runs that aren't among those timed here. Atoms count as bonded within 1.22 times the sum of their covalent radii plus 0.1 Å, and hollows of different stacking aren't told apart.", "search": "The learned potential PET-MAD began 18 scans and 40 guesses with the bonds half made, and refined the lowest, which it also tried at 24 other places. Another learned potential climbed from 32 copies of the lowest tops. DFT tried 2 of the lowest paths, and a lower one may exist. Moves between sites and conformers are taken to be faster than the step. One calculator jumped between all these structures, which is the likely cause of any warning on its trajectory's energy.", "known_errors": ["Against 15 barriers of small molecules on Ru, Rh, Ir and NiAl, derived from measurements (three are those of functionals that match molecular beams, one of them RPBE), the mean absolute error was 0.41 eV (46% of the mean size) in rev-vdW-DF2, 0.50 (55%) in r²SCAN+rVV10, 0.35 (39%) in optB88-vdW and 0.16 (18%) in RPBE. On average rev-vdW-DF2 put the 7 from the gas 0.56 eV (77%) too low, the 5 splittings on the surface 0.29 eV (31%) too low and the 3 recombinations 0.28 eV (22%) too high. In rev-vdW-DF2, 29 differences between them of over 0.2 eV (0.87 on average) were 58% off, and 86% had the right sign. So rev-vdW-DF2 missed our pass mark (0.2 eV and 25%, with differences under 50% off and 85% right in sign). RPBE met it. Trends between faces are barely tested. No measured case had a halogen, a precursor or a large ligand, or was on Mo or a silicide.", "In all 26 whole reactions that were checked against tabulated enthalpies (of metal halides, carbonyls and RuO₄), all four methods put the way from the gaseous precursor to the film too far uphill, by a mean 1.6 to 1.9 eV a molecule (47% to 57% of the mean size). Their spread doesn't show this error, and how it's shared among the steps is unknown.", "A random 162 steps were searched again on PET-MAD alone, about three times as hard and from another seed. In rev-vdW-DF2 its top was over 0.1 eV lower (about 14% of a typical barrier) in 24, and that much higher in 11. Only 10 of the lower ones were converged saddles that lead to the products, and those were at most 0.5 eV lower.", "As a test of the program alone, VASP made r²SCAN+rVV10 single points on the same structures for 1099 steps of smaller fragments without spin. Its barriers differed from our DFT code's by a mean 0.004 eV (0.6% of their mean size), and by at most 0.03."], "outcome": "The top is a saddle that was converged on DFT's forces, with a negative curvature along its mode. DFT relaxations from its two sides gave the structures before and after it. Those could stop at 0.05 eV/Å, so either may be a shelf and no true minimum.", "top_above_the_reactants_eV": {"rev-vdW-DF2": 0.68, "r²SCAN+rVV10": 0.79, "optB88-vdW": 0.65, "RPBE": 0.62, "range": "0.17 eV, 25% of their mean size (0.14 eV without RPBE)"}, "reaction_energy_eV": {"rev-vdW-DF2": 0.33, "r²SCAN+rVV10": 0.36, "optB88-vdW": 0.31, "RPBE": 0.37, "range": "0.06 eV, 18% of their mean size (0.05 eV without RPBE)", "signs": "agree"}, "rates": {"about": "By transition-state theory, at kT/h over the highest in free energy of the top and the two sides, with no tunnelling, diffusion or count of equivalent paths. Where two fragments meet, a constant is per site, and is to be multiplied by both coverages. The adsorbate's atoms vibrate harmonically on a rigid slab, with imaginary modes and those under 50 cm⁻¹ raised to that, which understates the entropy of what is loosely bound.", "°C": [200, 300, 400], "forward": {"rev-vdW-DF2_zero_point_change_to_the_top_eV": -0.04, "rev-vdW-DF2_prefactor_over_the_top_at_300_°C_per_s": "1.6e+13", "log10_rate_constant_per_s": {"rev-vdW-DF2": [6.4, 7.6, 8.5], "r²SCAN+rVV10": [5.2, 6.6, 7.6], "optB88-vdW": [6.6, 7.8, 8.7], "RPBE": [6.9, 8.1, 8.9], "range": [1.7, 1.5, 1.3], "range_without_RPBE": [1.4, 1.2, 1.1]}}, "backward": {"rev-vdW-DF2_zero_point_change_to_the_top_eV": -0.04, "rev-vdW-DF2_prefactor_over_the_top_at_300_°C_per_s": "1.1e+13", "log10_rate_constant_per_s": {"rev-vdW-DF2": [9.7, 10.3, 10.7], "r²SCAN+rVV10": [8.8, 9.6, 10.2], "optB88-vdW": [9.7, 10.3, 10.8], "RPBE": [10.7, 11.2, 11.5], "range": [1.9, 1.6, 1.3], "range_without_RPBE": [0.9, 0.7, 0.6]}}}, "in_rev-vdW-DF2": {"apart": {"Mo(OH)*": "Mo to 7 Mo; O to 1 Mo", "Mo*": "Mo to 7 Mo", "OH*": "O to 2 Mo"}, "along_the_path": {"before": {"eV_against_the_top_on_the_structures_mesh": -0.67, "parting_Mo1–O2_Å": 2.1, "bonded": "Mo to 7 Mo; O to 1 Mo"}, "top": {"eV_against_the_top_on_the_structures_mesh": 0.0, "parting_Mo1–O2_Å": 3.67, "bonded": "Mo to 7 Mo; O to 1 Mo"}, "after": {"eV_against_the_top_on_the_structures_mesh": -0.45, "parting_Mo1–O2_Å": 4.26, "bonded": "Mo to 7 Mo; O to 2 Mo"}}, "at_the_top": {"bonds_to_the_slab_Å": {"Mo1–Mo(s)": [2.42, 2.64, 2.66, 2.67, 3.0, 3.02, 3.02], "O2–Mo(s)": [1.93]}, "own_bonds_Å": {"O2–H3": 0.97}, "bader_charge_e": -0.7, "bader_charges_e": {"Mo1": -0.13, "O2": -1.12, "H3": 0.55}, "work_function_eV": {"clean": 4.27, "with_it": 4.3}, "d_band_centre_of_the_bonded_atoms_when_clean_eV": -0.17, "largest_move_of_a_slab_atom_Å": 0.23, "wavenumbers_cm-1": "79i 88 119 123 200 207 477 552 3637", "structure_Å": "Mo1 0.00 0.00 0.85; O2 3.48 -0.46 1.91; H3 4.15 0.19 2.17; Mo(s) 0.04 0.00 -1.57; Mo(s) -2.53 0.49 -0.70; Mo(s) 0.88 -2.45 -0.68; Mo(s) 1.73 1.94 -0.68; Mo(s) -0.81 2.42 0.05; Mo(s) 2.52 -0.48 0.23; Mo(s) -1.65 -1.93 0.06"}}, "run_times": ["a search for a fragment's poses with the learned potential PET-MAD (87 atoms): 107 s on 16 vCPUs (AMD EPYC).", "a search for a step's saddles with the learned potential PET-MAD (87 atoms): 901 s on 16 vCPUs (AMD EPYC).", "rev-vdW-DF2 search for a saddle and its ends in our DFT code, with the learned potential PET-MAD choosing the steps (87 atoms): 6,127 s on 16 vCPUs (Intel Xeon).", "rev-vdW-DF2 relaxation of a slab in our DFT code (84 atoms): 71 s on 16 vCPUs (Intel Xeon).", "rev-vdW-DF2 single point on a slab in our DFT code, with a search for lower electronic states, 3 runs (84 to 87 atoms): 73 to 1,009 s each on 16 vCPUs (AMD EPYC, Intel Xeon).", "r²SCAN+rVV10 single point on a slab in our DFT code, with a search for lower electronic states, 2 runs (84 to 87 atoms): 220 to 395 s each on 16 vCPUs (AMD EPYC).", "optB88-vdW single point on a slab in our DFT code, with a search for lower electronic states, 2 runs (84 to 87 atoms): 70 to 123 s each on 16 vCPUs (AMD EPYC).", "RPBE single point on a slab in our DFT code, with a search for lower electronic states, 2 runs (84 to 87 atoms): 80 to 86 s each on 16 vCPUs (AMD EPYC).", "searches for saddles and their ends with a learned potential, and not DFT (87 atoms): 26 s on one shared H100.", "rev-vdW-DF2 force constants of an adsorbate by finite differences in our DFT code (87 atoms): 377 s on 16 vCPUs (AMD EPYC)."]}